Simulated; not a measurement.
{"formula": "La4Mg3Al", "space_group": "R-3m", "property": "orbital make-up of the electronic states", "method": {"name": "r²SCAN, with Löwdin's projections of the states", "program": "our DFT code", "known_error": "In our tests on 61 crystals, our DFT code and VASP agreed within 0.05 eV on a centre and 1 point on a share nine times in ten, but another choice of orbitals often changes a share by 10 to 60% of itself, and typically moves a centre by 0.1 eV, or by 0.3 for an early metal's d and 0.7 for a metal's p."}, "notes": ["Our DFT code projects the states on free atoms' orbitals, made orthogonal by Löwdin's method, and our own script averages over energy, so counts and shares are approximate.", "A shell's centre is the mean energy of the middle 80% of its filled states, over all its element's atoms, and its marks are the means around their 10% and 90% points. Its count includes its share of the bonds, so a formally empty shell has one too.", "Energies are from the Fermi level, and states are counted down to −12 eV, or −17 for La 5d and Al 3p. A shell may have gaps between its marks, so its centre is a mean and needn't be a level. Weight in a distant band can pull a mark far out, and the centre too.", "Densities of states are of both spins, and are converged to about 5%, except beside narrow peaks and in dips. Those at the Fermi level are averaged over about 0.1 eV, so beside a steep edge they take in its tail.", "The rest of the states lies in shells that aren't named, such as most elements' outer s, or in no orbital, as between the atoms. Most metals' empty p shells aren't projected on, so their neighbours' counts and shares take in part of that weight.", "The d shell of La is wide enough to take in part of the neighbours' states, so its weight in the filled states and at the Fermi level can be too high.", "The f shell of La is empty in the free atom, so its count is mixed in from other states, and its weight in the filled states and at the Fermi level depends much on the projection."], "values": {"filled_shells": {"La 5d": {"electrons_per_atom": 2.6, "centre_eV": -1.2, "lower_mark_eV": -3.1, "upper_mark_eV": -0.2}, "La 4f": {"electrons_per_atom": 0.1, "centre_eV": -0.71, "lower_mark_eV": -2.0, "upper_mark_eV": -0.1}, "Al 3p": {"electrons_per_atom": 2.2, "centre_eV": -1.32, "lower_mark_eV": -2.8, "upper_mark_eV": -0.4}}, "states_at_the_fermi_level_per_eV_per_atom": 1.09, "mean_states_per_eV_per_atom_in_ranges_from_the_fermi_level": {"−1.5 to 0 eV": 0.92, "−0.3 to 0 eV": 0.99, "0 to 0.3 eV": 0.89, "0 to 1.5 eV": 1.01}, "shares_at_the_fermi_level_percent": {"La 5d": 69, "Al 3p": 8, "La 4f": 6, "the rest": 16}, "states_at_the_fermi_level_per_eV_per_atom_of_its_element": {"La 5d": 1.51, "La 4f": 0.14, "Al 3p": 0.68}}, "structure": {"cell": {"a": 5.552, "c": 27.278}, "sites": [["La", "6c", 0, 0, 0.1285], ["La", "6c", 0, 0, 0.3787], ["Mg", "3a", 0, 0, 0], ["Mg", "6c", 0, 0, 0.2533], ["Al", "3b", 0, 0, 0.5]], "relaxed_in": "r²SCAN", "starting_structure": "a calculated one from the Alexandria database"}, "ground_state": {"method": "r²SCAN", "program": "our DFT code", "energy_above_hull_meV_per_atom": 17, "magnetic_order": "none"}, "notes_on_the_results": {"notes": ["Within 1.5 eV of the Fermi level the density of states, per eV and atom and averaged over about 0.1 eV, is highest (1.78) at +1.10 eV. Within 1.5 eV of the Fermi level it is lowest (0.33) at +0.60 eV."]}, "run_times": {"this_property": ["Our DFT code, r²SCAN single point with density of states (8 atoms, 8×8×8 k-mesh, 14×14×14 k-mesh for the density of states): 27 s on 16 vCPUs (AMD EPYC)."]}}